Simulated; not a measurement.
{"material": "Hf0.5Zr0.5O2 with Eu on 12.5% of the cation sites and compensating vacancies on 3.12% of the O sites, stress-free", "series": ["Hf0.5Zr0.5O2 with 4 X on cation sites and 2 anion vacancies, in a cell of 32 formula units, stress-free: the element X changes", "Hf0.5Zr0.5O2 with 2n Eu on cation sites and n anion vacancies, in a cell of 32 formula units, stress-free: the number n changes", "Fluorite oxides with 4 Eu on cation sites and 2 anion vacancies, in a cell of 32 formula units, stress-free: the host changes"], "method": "Plane-wave PAW DFT in our DFT code, with static nuclei, in a neutral periodic cell of 32 formula units, Hf14Zr14Eu4O62. Structures were searched with the learned potential PET-MAD, which also proposed the steps, and relaxed on r²SCAN+rVV10's forces at the k-point (¼, ¼, ¼). Values in r²SCAN, PBEsol and LDA are each relaxed again in that functional, on its own lattice, and HSE06's are single points on the r²SCAN+rVV10 structures. Energies, gaps and charges are taken on four k-points that include Γ, after a search for lower electronic states, which also tries spin in the main method, and in the others if the gap is narrow. A gap is between the last filled and the first empty level there, a defect's included. The smooth cutoff is centred at 570 eV, or 510 eV in HSE06. The cell's edges are free and its angles held, but for the monoclinic phase's own. The polar phase's long axis is a, its polar and spacer layers alternate along b, and its polar axis is c. Space groups are those of the pure oxides. Each phase was tested for a plateau by relaxing its atoms further, towards 0.001 eV/Å, and then its cell if they moved, and any fall of over 0.5 meV per formula unit was kept. The cations are in one fixed quasi-random arrangement. The 4f shell of Eu is held in the core. Coordinations are Hoppe's effective ones, with their weighted bond lengths. PET-MAD tried each compensating vacancy or guest anion on each site in turn, separately in each stress-free phase. With several such vacancies that reaches only a few of their arrangements, so a phase's lowest one may lie several to tens of meV per formula unit under the one that is given. The search for the tetragonal phase leans against forms in which Hf and Zr lose their eighth bond, and of two searches for a sevenfold phase, one that keeps it whole is preferred to one that half collapses. Two cells' levels are lined up by the mean electrostatic potential at their O atoms. There is no vibrational, surface or interface energy.", "known_errors": ["The checks against measurements give mean differences, for r²SCAN+rVV10 unless another method is named. Our marks were set beforehand. A value's is in brackets, and changes between compositions or stresses have to be within 50% of their size, with 80% going the right way.", "The polar phase's lattice constants, against measured ones of HfO2 with Ce, Y or Zr and of ZrO2: 0.6% off on 16 values (mark 1%). This met our marks.", "The HSE06 gap, against a film of Hf0.5Zr0.5O2: 6% too high on 1 value (mark 10%). This met our marks.", "The tetragonal phase's energy over the monoclinic's at 0 K, against the heats of that change in hot HfO2 and ZrO2: 28% too high on 2 values (mark 30%); the change is 98% off. This missed our marks.", "Whether the dopants with which one lab found a high remanent polarisation (Y, La, Sr, Ba, Nd, Sm and Er) favour polar over monoclinic HfO2, at 6.25%, more than those with a low one (Al, Ga, In, Mg, Co and Ni): 42 of 42 pairs go the right way. This met our marks. The order within either group wasn't tested.", "Which way HfO2's phases move with more Y, Sr, Ba, Mg or Ce, against experiment: 5 of 6 go the right way. This met our marks. The wrong one is Mg's.", "Other dopants weren't checked, nor the effects of vacancies or strain.", "VASP's r²SCAN+rVV10 differs by 6% on 23 energies (of 36 meV per formula unit on average).", "In undoped crystals, on 33 energies (of 47 meV per formula unit on average), the differences from the RPA are 6% for r²SCAN+rVV10, 33% for r²SCAN, 13% for PBEsol, 35% for LDA and 50% for HSE06.", "A doped cell's stress-free phases are searched twice, the second time harder. So a lower form may remain.", "Another quasi-random arrangement of the dopants changed 84 energies between phases by 24% on average, and 28 meV per formula unit at most."], "doubts": ["Some of these results are doubtful; see the notes after them."], "energy_over_the_polar_phase_meV_per_formula_unit": {"monoclinic (P2₁/c)": {"r²SCAN+rVV10": -10.6, "r²SCAN": -25.3, "PBEsol": -25.3, "LDA": -11.7, "HSE06": -35.2, "methods_agree_on_the_sign": "yes"}, "antipolar orthorhombic (Pbca)": {"r²SCAN+rVV10": -1.5, "r²SCAN": 0.4, "PBEsol": 0.1, "LDA": -1.0, "HSE06": 1.7, "methods_agree_on_the_sign": "too close to tell"}, "tetragonal (P4₂/nmc)": {"r²SCAN+rVV10": -26.7, "r²SCAN": -19.2, "PBEsol": -24.8, "LDA": -40.6, "HSE06": -19.6, "methods_agree_on_the_sign": "yes"}}, "lowest_of_these": {"r²SCAN+rVV10": "tetragonal", "r²SCAN": "monoclinic", "PBEsol": "monoclinic or tetragonal (within 2 meV)", "LDA": "tetragonal", "HSE06": "monoclinic"}, "r²SCAN+rVV10_over_the_polar_phase_in_two_other_quasi_random_arrangements_searched_once_meV_per_formula_unit": [{"monoclinic": 5.8, "antipolar": 0.6, "tetragonal": -35.9}, {"monoclinic": -13.7, "antipolar": -8.0, "tetragonal": -34.5}], "changes": {"from": "Hf0.5Zr0.5O2, stress-free", "the monoclinic (P2₁/c) phase's energy over the polar phase's, in meV per formula unit": {"r²SCAN+rVV10": 28.3, "r²SCAN": 30.4, "PBEsol": 31.1, "LDA": 32.5, "HSE06": 30.4, "methods_agree_on_the_sign": "yes"}, "the antipolar orthorhombic (Pbca) phase's energy over the polar phase's, in meV per formula unit": {"r²SCAN+rVV10": 15.3, "r²SCAN": 13.4, "PBEsol": 14.1, "LDA": 14.9, "HSE06": 12.2, "methods_agree_on_the_sign": "yes"}, "the tetragonal (P4₂/nmc) phase's energy over the polar phase's, in meV per formula unit": {"r²SCAN+rVV10": -80.6, "r²SCAN": -75.6, "PBEsol": -75.3, "LDA": -79.8, "HSE06": -73.8, "methods_agree_on_the_sign": "yes"}, "the polar phase's gap, in eV": {"r²SCAN+rVV10": -0.45, "r²SCAN": -0.41, "PBEsol": -0.32, "LDA": -0.35, "HSE06": -0.46, "methods_agree_on_the_sign": "yes"}, "the polar phase's last filled and first empty levels, in eV": {"HSE06": [-0.01, -0.47]}}, "phases": {"polar orthorhombic (Pca2₁)": {"search": "PET-MAD relaxed 171 starts, of which 169 kept this phase, and r²SCAN+rVV10 refined 18.", "r²SCAN+rVV10": {"a_b_c_A": [5.271, 5.09, 5.141], "volume_per_cation_site_A3": 34.49, "by_element": {"Eu": {"coordination": 6.8, "bond_A": 2.331, "bader_charge_e": 2.21}, "Hf": {"coordination": 6.5, "bond_A": 2.123, "bader_charge_e": 2.72}, "Zr": {"coordination": 6.5, "bond_A": 2.143, "bader_charge_e": 2.68}, "O": {"coordination": 3.3, "bond_A": 2.147, "bader_charge_e": -1.36}}, "mean_anion_shifts_from_fluorite_A": {"tetragonal_along_a": 0.309, "polar_along_c": 0.239, "antipolar_along_c": 0.232}, "rms_shift_from_the_pure_phase_A": 0.2}, "r²SCAN": {"a_b_c_A": [5.29, 5.102, 5.154]}, "PBEsol": {"a_b_c_A": [5.261, 5.083, 5.132]}, "LDA": {"a_b_c_A": [5.21, 5.047, 5.091]}, "gap_eV": {"r²SCAN+rVV10": 4.13, "r²SCAN": 4.17, "PBEsol": 3.71, "LDA": 3.7, "HSE06": 5.26}, "lowest_sites_found": [{"what": "anion vacancy", "bonded_sites": ["Eu", "Hf", "Zr"], "nearest_dopant_A": 2.0, "nearest_vacancy_A": 5.8}, {"what": "anion vacancy", "bonded_sites": ["Hf", "Hf", "Zr"], "nearest_dopant_A": 3.5, "nearest_vacancy_A": 5.8}]}, "monoclinic (P2₁/c)": {"search": "PET-MAD relaxed 171 starts, of which 171 kept this phase, and r²SCAN+rVV10 refined 18.", "r²SCAN+rVV10": {"a_b_c_A": [5.317, 5.167, 5.235], "angles_deg": [90.0, 90.0, 98.7], "volume_per_cation_site_A3": 35.54, "by_element": {"Eu": {"coordination": 6.7, "bond_A": 2.321, "bader_charge_e": 2.21}, "Hf": {"coordination": 6.5, "bond_A": 2.12, "bader_charge_e": 2.71}, "Zr": {"coordination": 6.5, "bond_A": 2.138, "bader_charge_e": 2.67}, "O": {"coordination": 3.3, "bond_A": 2.143, "bader_charge_e": -1.36}}}, "r²SCAN": {"a_b_c_A": [5.345, 5.188, 5.239], "angles_deg": [90.0, 90.0, 98.9]}, "PBEsol": {"a_b_c_A": [5.319, 5.168, 5.224], "angles_deg": [90.0, 90.0, 99.1]}, "LDA": {"a_b_c_A": [5.266, 5.125, 5.187], "angles_deg": [90.0, 90.0, 99.0]}, "gap_eV": {"r²SCAN+rVV10": 4.1, "r²SCAN": 4.13, "PBEsol": 3.63, "LDA": 3.6, "HSE06": 5.2}, "last_filled_and_first_empty_levels'_shifts_from_the_polar_phase_eV": {"HSE06": [-0.02, -0.08]}, "lowest_sites_found": [{"what": "anion vacancy", "bonded_sites": ["Eu", "Hf", "Zr"], "nearest_dopant_A": 2.1, "nearest_vacancy_A": 5.5}, {"what": "anion vacancy", "bonded_sites": ["Hf", "Hf", "Zr"], "nearest_dopant_A": 3.6, "nearest_vacancy_A": 5.5}]}, "antipolar orthorhombic (Pbca)": {"search": "PET-MAD relaxed 171 starts, of which 171 kept this phase, and r²SCAN+rVV10 refined 18.", "r²SCAN+rVV10": {"a_b_c_A": [5.271, 5.075, 5.139], "volume_per_cation_site_A3": 34.37, "by_element": {"Eu": {"coordination": 6.8, "bond_A": 2.328, "bader_charge_e": 2.21}, "Hf": {"coordination": 6.6, "bond_A": 2.126, "bader_charge_e": 2.72}, "Zr": {"coordination": 6.6, "bond_A": 2.144, "bader_charge_e": 2.68}, "O": {"coordination": 3.3, "bond_A": 2.147, "bader_charge_e": -1.36}}}, "r²SCAN": {"a_b_c_A": [5.283, 5.089, 5.153]}, "PBEsol": {"a_b_c_A": [5.262, 5.069, 5.13]}, "LDA": {"a_b_c_A": [5.188, 5.045, 5.091]}, "gap_eV": {"r²SCAN+rVV10": 4.15, "r²SCAN": 4.2, "PBEsol": 3.71, "LDA": 3.77, "HSE06": 5.27}, "last_filled_and_first_empty_levels'_shifts_from_the_polar_phase_eV": {"HSE06": [-0.05, -0.04]}, "lowest_sites_found": [{"what": "anion vacancy", "bonded_sites": ["Eu", "Hf", "Zr"], "nearest_dopant_A": 2.0, "nearest_vacancy_A": 5.3}, {"what": "anion vacancy", "bonded_sites": ["Hf", "Hf", "Zr"], "nearest_dopant_A": 3.6, "nearest_vacancy_A": 5.3}]}, "tetragonal (P4₂/nmc)": {"search": "PET-MAD relaxed 171 starts, of which 171 kept this phase, and r²SCAN+rVV10 refined 18.", "r²SCAN+rVV10": {"a_b_c_A": [5.128, 5.142, 5.144], "volume_per_cation_site_A3": 33.91, "by_element": {"Eu": {"coordination": 7.5, "bond_A": 2.358, "bader_charge_e": 2.22}, "Hf": {"coordination": 6.7, "bond_A": 2.132, "bader_charge_e": 2.73}, "Zr": {"coordination": 6.9, "bond_A": 2.167, "bader_charge_e": 2.69}, "O": {"coordination": 3.5, "bond_A": 2.168, "bader_charge_e": -1.37}}, "rms_shift_from_the_pure_phase_A": 0.32, "share_of_Hf_and_Zr_with_eight_bonds_of_those_that_vacancies_allow": 0.62}, "r²SCAN": {"a_b_c_A": [5.141, 5.156, 5.159]}, "PBEsol": {"a_b_c_A": [5.119, 5.131, 5.134]}, "LDA": {"a_b_c_A": [5.077, 5.087, 5.089]}, "gap_eV": {"r²SCAN+rVV10": 4.44, "r²SCAN": 4.45, "PBEsol": 3.93, "LDA": 3.93, "HSE06": 5.59}, "last_filled_and_first_empty_levels'_shifts_from_the_polar_phase_eV": {"HSE06": [-0.01, 0.32]}, "note": "It's nearer to the cubic phase than to the tetragonal one, and that shift is from the cubic one.", "lowest_sites_found": [{"what": "anion vacancy", "bonded_sites": ["Hf", "Hf", "Zr", "Zr"], "nearest_dopant_A": 4.3, "nearest_vacancy_A": 5.7}, {"what": "anion vacancy", "bonded_sites": ["Eu", "Hf", "Hf", "Zr"], "nearest_dopant_A": 2.2, "nearest_vacancy_A": 5.7}]}, "non-polar orthorhombic (Pbcn)": {"search": "PET-MAD relaxed 395 starts, of which 26 kept this phase, and r²SCAN+rVV10 refined 4.", "not_found": "In r²SCAN+rVV10 it relaxed to a structure nearer to the tetragonal phase. It ended 0.25 Å rms from the pure tetragonal phase, with 1 atom over 0.7 Å from its sites, and 23% of the way to the polar phase. That end lies at -2.1 meV per formula unit from the polar phase."}}, "r²SCAN+rVV10_structure_of_the_polar_phase": {"cell_A": [[10.543, 0.0, 0.0], [0.0, 10.181, 0.0], [0.0, 0.0, 10.282]], "fractional_positions": {"Eu": "0.0135 0.0027 0.9987; 0.2387 0.5156 0.2679; 0.4980 0.5085 0.5023; 0.4881 0.7473 0.7528", "Hf": "0.0162 0.0103 0.4931; 0.9814 0.2423 0.7504; 0.0083 0.5058 0.5063; 0.9826 0.7414 0.2488; 0.2643 0.2431 0.4982; 0.2388 0.7488 0.5157; 0.5041 0.2337 0.2549; 0.4891 0.2469 0.7579; 0.5180 0.5059 0.9942; 0.4920 0.7384 0.2333; 0.7397 0.0103 0.7513; 0.7674 0.2429 0.0015; 0.7705 0.2443 0.4974; 0.7683 0.7346 0.9941", "Zr": "0.9843 0.2446 0.2469; 0.0176 0.5070 0.0013; 0.9802 0.7389 0.7484; 0.2359 0.0099 0.2500; 0.2375 0.0092 0.7368; 0.2602 0.2303 0.9817; 0.2322 0.5084 0.7508; 0.2650 0.7394 0.0010; 0.5200 0.0079 0.0015; 0.5210 0.0222 0.5175; 0.7404 0.0035 0.2511; 0.7311 0.5078 0.2498; 0.7349 0.5080 0.7482; 0.7610 0.7400 0.4963", "O": "0.1445 0.1496 0.1242; 0.1185 0.1508 0.3730; 0.1344 0.1419 0.6173; 0.1246 0.1466 0.8602; 0.0753 0.4030 0.1758; 0.1739 0.4127 0.4561; 0.0631 0.4084 0.6881; 0.1862 0.4057 0.9351; 0.1281 0.6546 0.1256; 0.1024 0.6470 0.3851; 0.1213 0.6394 0.6305; 0.1149 0.6378 0.8763; 0.0728 0.9072 0.1904; 0.1814 0.9140 0.4208; 0.0807 0.8949 0.6561; 0.1915 0.8932 0.8979; 0.3884 0.1388 0.1259; 0.3763 0.0949 0.3801; 0.3884 0.1303 0.6258; 0.3695 0.0978 0.8710; 0.3905 0.3522 0.3680; 0.3254 0.3526 0.6651; 0.4273 0.3395 0.9285; 0.3915 0.6043 0.1262; 0.3664 0.6780 0.3825; 0.3557 0.6190 0.6300; 0.3638 0.6004 0.8835; 0.3252 0.8512 0.1770; 0.3434 0.8800 0.6231; 0.4346 0.8408 0.9490; 0.6424 0.1391 0.1280; 0.6225 0.1418 0.3805; 0.6380 0.1543 0.6256; 0.6168 0.1444 0.8777; 0.5589 0.4015 0.1675; 0.6723 0.3935 0.4135; 0.5687 0.4106 0.6923; 0.6819 0.4032 0.9286; 0.6343 0.6402 0.1208; 0.6145 0.6470 0.3644; 0.6389 0.6420 0.6210; 0.6263 0.6363 0.8793; 0.5694 0.9125 0.1804; 0.6564 0.8987 0.4264; 0.5759 0.9305 0.6818; 0.6830 0.9064 0.9257; 0.8813 0.1133 0.1325; 0.8666 0.1060 0.3786; 0.8887 0.1043 0.6251; 0.8607 0.1156 0.8716; 0.8185 0.3471 0.1741; 0.9292 0.3437 0.4239; 0.8203 0.3428 0.6701; 0.9355 0.3375 0.9293; 0.8834 0.6074 0.1243; 0.8606 0.6047 0.3749; 0.8798 0.6075 0.6246; 0.8685 0.5966 0.8741; 0.8203 0.8429 0.1684; 0.9213 0.8491 0.4193; 0.8192 0.8455 0.6724; 0.9245 0.8286 0.9156"}}, "notes_on_the_results": {"doubts": ["The cell that is listed as tetragonal is so only on average. It has distorted with the cell's own period, and only 62% of the Hf and Zr that could have eight bonds keep them. An undistorted tetragonal phase would lie higher."]}, "run_times": ["one phase's search with PET-MAD, and its r²SCAN+rVV10 relaxations in our DFT code, 20 runs (94 atoms): 740 to 7,010 s each on 8 vCPUs (AMD EPYC, AMD EPYC 9755, Intel Xeon).", "tighter r²SCAN+rVV10 relaxations of the phases in our DFT code, 12 runs (94 atoms): 66 to 112 s each on 8 vCPUs (AMD EPYC 9755).", "r²SCAN+rVV10 single points in our DFT code, with a search for lower electronic states and Bader charges (94 atoms): 2,225 s on 8 vCPUs (AMD EPYC 9755).", "the phases, bands and saddle relaxed again in r²SCAN, in our DFT code, with steps from PET-MAD (94 atoms): 1,504 s on 8 vCPUs (AMD EPYC 9755).", "tighter r²SCAN relaxations of the phases in our DFT code (94 atoms): 371 s on 8 vCPUs (AMD EPYC 9755).", "r²SCAN single points in our DFT code, with a search for lower electronic states (94 atoms): 594 s on 8 vCPUs (AMD EPYC 9755).", "the phases, bands and saddle relaxed again in PBEsol, in our DFT code, with steps from PET-MAD (94 atoms): 856 s on 8 vCPUs (AMD EPYC 9755).", "tighter PBEsol relaxations of the phases in our DFT code (94 atoms): 164 s on 8 vCPUs (AMD EPYC 9755).", "PBEsol single points in our DFT code, with a search for lower electronic states (94 atoms): 335 s on 8 vCPUs (AMD EPYC 9755).", "the phases, bands and saddle relaxed again in LDA, in our DFT code, with steps from PET-MAD (94 atoms): 893 s on 8 vCPUs (AMD EPYC 9755).", "tighter LDA relaxations of the phases in our DFT code (94 atoms): 222 s on 8 vCPUs (AMD EPYC 9755).", "LDA single points in our DFT code, with a search for lower electronic states (94 atoms): 485 s on 8 vCPUs (AMD EPYC 9755).", "HSE06 single points in our DFT code, with a search for lower electronic states (94 atoms): 62 s on one H100.", "r²SCAN+rVV10 single points in our DFT code, with a search for lower electronic states, 2 runs (94 atoms): 251 to 305 s each on 8 vCPUs (AMD EPYC 9755)."]}